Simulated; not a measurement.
{"formula": "YbAg2", "space_group": "I4/mmm", "property": "optical response and colour of a metal", "method": {"name": "r²SCAN", "program": "dft", "known_error": "In our tests on 21 metals, its reflectance near 633 nm missed the measured one by 4 percentage points in the median, but by 19 to 28 in copper, TiN and AuAl₂, and in an earlier test by 38 in VN."}, "notes": ["The spectrum is that of independent particles, without local fields or spin–orbit coupling. The free electrons' damping isn't calculated, but taken as 0.1 eV. The transitions between bands are smeared by 0.1 eV, and their lifetimes, which would smooth peaks and dips, are left out.", "A reflectance is a flat surface's at normal incidence, and the colour is that of its mirror reflection in daylight. They and ε are means over polarisations. The film is free-standing and has that mean ε, and the sunlight is AM1.5G. The sphere is far smaller than the wavelength, and a value for a range is a mean over photon energy.", "r²SCAN puts the filled d bands of Ag too high, so any transitions from them begin too low, in a true metal by some tenths of an eV. These are the figures of the magnetic order that is given, and can change much with that order. The plasma energy and colour can be far off if the moments are false. Correlation, which makes the electrons of a narrow f band heavier, is left out, so the real plasma energies are probably lower. r²SCAN misplaces the f levels of Yb, so the transitions from or to them are unreliable.", "The lowest plasmon is taken as the first energy at which ε₁ rises through zero with an ε₂ under 2, or under 5 if that zero is sharp. The strongest peak of energy loss can lie far higher.", "The remaining notes are on the crystal's structure and ground state.", "A real form can lie above another if it is made at high pressure or temperature. DFT can also misrank two forms, as r²SCAN puts rutile above anatase, and hcp Co above bcc.", "r²SCAN binds trivalent Yb too weakly, by about 0.6 eV for each Yb atom beyond its usual error, and divalent YbCl₂ by 0.4, in our tests against measurement. It also puts Yb's filled 4f levels too high, which narrows the gap of a compound of divalent Yb or closes it."], "caution": "The crystal's structure or ground state is in some doubt; see the notes after the results.", "structure": {"cell": {"a": 3.674, "c": 9.452}, "sites": [["Yb", "2a", 0, 0, 0], ["Ag", "4e", 0, 0, 0.3247]], "relaxed_in": "r²SCAN", "starting_structure": "a calculated one from the Materials Project"}, "values": {"unscreened_plasma_energy_of_free_electrons_eV": 3.94, "polarisation_of_plasmon_and_onset": "none, as they are those of the mean ε", "lowest_plasmon_eV": 6.32, "interband_onset_eV": null, "reflectance_percent": {"450 nm": 47, "550 nm": 52, "633 nm": 67, "650 nm": 69}, "permittivity_at_633_nm": {"ε1": -9.9, "ε2": 9.9}, "interband_ε2": {"0.5 eV": 65, "0.75 eV": 35, "1 eV": 24, "1.25 eV": 23, "1.5 eV": 27, "2 eV": 9.0, "3 eV": 6.2, "5 eV": 5.8}, "plasmonic_quality_−ε1/ε2_at_633_nm": 1.0, "colour_CIELAB": {"L*": 79, "a*": 8, "b*": 8, "C*": 12}, "sunlight_absorbed_by_an_opaque_piece_percent": 37, "daylight_through_a_10_nm_film_percent": 43, "width_of_hyperbolic_range_eV": 0.0, "absorption_of_a_small_sphere_in_water_um2_per_um3": {"400 to 700 nm": 30, "700 to 1350 nm": 5.5}, "mean_interband_ε2_from_800_to_2500_nm": 31}, "ground_state": {"method": "r²SCAN", "program": "dft", "energy_above_hull_meV_per_atom": 34, "magnetic_order": "antiferromagnetic", "kind_of_order_is_decided_in_this_method": false}, "notes_on_the_results": {"notes": ["The free electrons' plasma energy is 3.94 eV (3.9 across c and 4.0 along c). The mean ε₁ first rises through zero at 3.82 eV, but with an ε₂ of 5.6 that is too damped to count as a plasmon. The lowest zero that is sharp, or has little loss, is the plasmon at 6.32 eV. By axis, the lowest plasmons are: 6.33 eV (a zero at 3.78 eV is too damped) across c and none under 8 eV (a zero at 3.04 eV is too damped) along c.", "The mean ε₂ of the transitions between bands is already over 1 at 0.3 eV, the lowest energy that is looked at, so no onset is given. A clear window, in which it stays under 1 just above the plasmon, is looked for only where the plasmon lies under 5 eV.", "At 633 nm, depending on the polarisation, it reflects 70% across c and 62% along c, a contrast of 9 points by the unrounded values.", "The absorption of a small sphere of it in water has no strong, clear peak between 0.5 and 5 eV, but rises to 80 μm² per μm³ by 5 eV. The sphere's plasmon needs ε₁ near −3.5 and a small ε₂.", "From 4.07 eV to 4.96 eV, ε₁ is negative for one polarisation and positive for another, and that is the widest of several such stretches. But to count as hyperbolic it has to be larger in size than ε₂ in both, and no such range is 0.05 eV wide. Within that stretch it comes nearest at 4.52 eV, where ε is −1.0 + 6.3i across c and 0.68 + 5.6i along c.", "The remaining notes are on the crystal's structure and ground state.", "The crystal lies 34 meV per atom above another structure of this formula, one from the Materials Project in space group Imma.", "The magnetic order is undecided, since the lowest states are too close to rank with confidence. DFT often gives a metal weak moments that the real one lacks, so this one's may not be real.", "Spin–orbit coupling takes the ground state's density of states at the Fermi level from 1.09 to 1.88 per eV per atom. So large a change may come from a sharp peak, and is then unreliable."]}, "run_times": {"this_property": ["r²SCAN single point with independent-particle optics (6 atoms, 1,944 k-points, 47 empty bands, k·p interpolation between the k-points, spin-polarised): 46 min on 16 vCPUs (AMD EPYC)."]}}